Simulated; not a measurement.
{"formula": "K2Cu3Zn(PO4)3F", "space_group": "P2_1/m", "property": "magnetic ground state among collinear orders", "method": {"name": "r²SCAN+U (U = 3 eV on Cu)", "program": "dft", "known_error": "It can choose the wrong order, or give one to a crystal that really has none, and on three antiferromagnets of divalent Cu in our tests, r²SCAN with a U made the strongest coupling 1.3 to 1.9 times the measured one. Its competing phases and elements may have used any of our builds. Put on one zero, their energies agreed within 0.13 meV per atom in nine of ten, but about one magnetic run in fifty ended in another state."}, "notes": ["The moments are spins alone, and a site's is that within a sphere whose radius is about 0.4 of its atom's shortest bond.", "A label such as Cu1 counts that element's sites, in the structure's order.", "In our tests on ten oxides and oxychlorides of divalent Cu, the gap in r²SCAN with a U missed measured ones by 0.4 eV on average, and was from 1.0 too narrow to 0.4 too wide."], "caution": "Some of these results are doubtful; see the notes after them.", "values": {"magnetic_order": "antiferromagnetic", "kind_of_order_is_decided_in_this_method": true, "net_moment_μB_per_formula_unit": 0.0, "site_moments_μB": {"Cu1": [0.72, -0.72], "Cu2": [0.74, -0.74], "O3": [0.05, -0.05], "O4": [0.05, -0.05], "O7": [0.06, -0.06]}, "list_of_orders": [{"order": "spins opposed in all of the Cu1–Cu2 pairs at 3.14 Å, all of the Cu2–Cu2 pairs at 3.21 Å and all at 6.88 Å", "energy_meV_per_magnetic_atom": -8.0}, {"order": "the ground state's order (spins opposed in all of the Cu1–Cu2 pairs at 3.14 Å, all of the Cu2–Cu2 pairs at 3.21 Å and none at 6.88 Å)", "energy_meV_per_magnetic_atom": -8.0}, {"order": "spins opposed in none of the Cu1–Cu2 pairs at 3.14 Å, all of the Cu2–Cu2 pairs at 3.21 Å and all at 6.88 Å", "energy_meV_per_magnetic_atom": -7.3}, {"order": "parallel spins", "energy_meV_per_magnetic_atom": 0}]}, "structure": {"cell": {"a": 4.893, "b": 14.351, "c": 7.878, "beta": 90.09}, "sites": [["K", "2a", 0, 0, 0], ["K", "2e", 0.0518, 0.25, 0.3604], ["Cu", "2c", 0, 0, 0.5], ["Cu", "4f", 0.4377, 0.6382, 0.3546], ["Zn", "2e", 0.5334, 0.25, 0.045], ["P", "2e", 0.0281, 0.25, 0.817], ["P", "4f", 0.4964, 0.5664, 0.7071], ["O", "2e", 0.3474, 0.25, 0.8236], ["O", "2e", 0.921, 0.25, 1.0008], ["O", "4f", 0.0616, 0.6617, 0.2787], ["O", "4f", 0.1917, 0.5771, 0.6607], ["O", "4f", 0.3308, 0.0786, 0.46], ["O", "4f", 0.4169, 0.1401, 0.1652], ["O", "4f", 0.4454, 0.5299, 0.2159], ["F", "2e", 0.5582, 0.25, 0.5076]], "relaxed_in": "r²SCAN+U (U = 3 eV on Cu)", "starting_structure": "a measured one from the Crystallography Open Database"}, "ground_state": {"method": "r²SCAN+U", "program": "dft", "energy_above_hull_meV_per_atom": 0}, "notes_on_the_results": {"notes": ["By their coarse meshes of k-points, the list's energies can be several meV off.", "Spins are opposed in all of the Cu1–Cu2 pairs at 3.14 Å and in all of the Cu2–Cu2 pairs at 3.21 Å. The spins form alternating (010) layers, 2.0 to 3.2 Å apart.", "This is the lowest state found from 27 collinear starts. The list's distances and energies, per Cu, are from rougher runs with fewer k-points, on the structure relaxed from parallel spins. With the full k-points, and relaxed only where that promised a gain, this state lies 8.0 meV per Cu below parallel spins. Relaxing this order promised next to no gain, so its structure is the one to which the parallel start relaxed. The list leaves out further states, from −7.3 up.", "The electrons with a U may settle in several states, and this is the lowest that a search found in this cell."]}}